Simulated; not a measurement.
{"formula": "RbOsO4F", "space_group": "C2/m", "property": "relaxed structure and formation energy", "method": {"name": "r²SCAN", "program": "dft", "known_error": "On oxides and halides in our tests, it missed measured formation enthalpies by 0.07 eV per atom and volumes by 1% on average. Its competing phases and elements may have used any of our builds. Put on one zero, their energies agreed within 0.13 meV per atom in nine of ten, but about one magnetic run in fifty ended in another state."}, "notes": ["The values with spin–orbit coupling rest on a further run, with no atom moved. All the others leave it out.", "The hull is built from a list of measured and predicted phases of these elements, in the same method. Most of those were relaxed by a learned potential and then loosely by DFT, which in a few left the potential's cell as it was.", "In our tests the cohesive energies of 22 transition metals missed by 0.4 eV per atom on average, and a compound carries its elements' errors in proportion.", "A label such as O1 counts that element's sites, in the structure's order.", "The formation energy is relative to bcc Rb, hcp Os, O₂ molecules and F₂ molecules.", "Our list of phases has no other structure of this formula, so none was compared.", "The gap in r²SCAN is typically 20 to 30% too narrow, by our tests.", "With spin–orbit coupling a gap in r²SCAN is usually too narrow, so it needn't be nearer the real one than the gap without."], "values": {"formation_energy_eV_per_atom": -1.559, "energy_above_hull_meV_per_atom": 0, "cohesive_energy_eV_per_atom": 4.57, "band_gap_eV": 3.04, "gap_is_direct": false, "least_direct_gap_eV": 3.05, "density_g_per_cm3": 3.77, "volume_Å3_per_atom": 22.58, "magnetic_order": "none", "formation_energy_with_spin_orbit_eV_per_atom": -1.557, "band_gap_with_spin_orbit_eV": 2.93, "least_direct_gap_with_spin_orbit_eV": 2.93, "dimensions_of_bonding": 3, "is_polar": false, "nearest_neighbours_Å": {"Os–O": 1.71, "Os–F": 2.12, "Rb–F": 2.68}, "neighbours": {"Rb": "2 F at 2.68 and 2.76 Å and 4 O (1 at 2.96 and 3 at 2.97 Å) [RbF₂O₄ octahedron, angles 63 to 114°; 2 more O at 3.41 Å]", "Os": "4 O (1 at 1.71 and 3 at 1.72 Å) and 1 F at 2.12 Å", "O1": "1 Os at 1.71 Å and 1 Rb at 2.96 Å", "O2": "1 Os at 1.72 Å and 1 Rb at 2.97 Å", "O3": "1 Os at 1.72 Å and 1 Rb at 2.97 Å", "F": "1 Os at 2.12 Å and 2 Rb at 2.68 and 2.76 Å"}, "shortest_distances_of_other_pairs_Å": {"Rb–Os": 3.87}, "lowest_mixture_of_other_formulas": [{"formula": "OsO4", "space_group": "C2/c", "share_of_atoms": 0.714, "formation_energy_eV_per_atom": -1.023, "structure_is_from": "the Materials Project"}, {"formula": "RbF", "space_group": "Fm-3m", "share_of_atoms": 0.286, "formation_energy_eV_per_atom": -2.87, "structure_is_from": "the Materials Project"}], "energy_above_that_mixture_meV_per_atom": -9}, "structure": {"cell": {"a": 9.128, "b": 8.813, "c": 7.897, "beta": 95.57}, "sites": [["Rb", "4i", 0.1707, 0, 0.1808], ["Os", "4i", 0.3378, 0, 0.7491], ["O", "4i", 0.237, 0, 0.5548], ["O", "4i", 0.4869, 0, 0.3125], ["O", "8j", 0.1566, 0.3345, 0.136], ["F", "4i", 0.1235, 0, 0.8304]], "relaxed_in": "r²SCAN", "before_relaxation": {"source": "a calculated one from the Alexandria database", "space_group": "C2/m", "cell": {"a": 9.217, "b": 8.942, "c": 8.142, "beta": 96.76}, "sites": [["Rb", "4i", 0.1721, 0, 0.1827], ["Os", "4i", 0.3325, 0, 0.745], ["O", "4i", 0.225, 0, 0.5549], ["O", "4i", 0.493, 0, 0.3174], ["O", "8j", 0.1584, 0.3333, 0.1434], ["F", "4i", 0.1216, 0, 0.8347]]}}, "notes_on_the_results": {"notes": ["DFT reaches this structure both by itself and after a learned potential has taken the relaxation's first steps. No distortion of lower symmetry was looked for, except any that an order of spins or orbitals brings, so the crystal may be unstable against one.", "No moments survive from a start with parallel spins.", "The band gap is indirect, from Γ to the zone-boundary point k = (1, 0, −0.5). The least direct gap lies at the zone-boundary point k = (0, 0, 0.5). Here k is in the reciprocal axes of the conventional cell."]}, "run_times": {"relaxation_and_ground_state": ["The learned potential PET-MAD, first guess at the structure, which DFT may not use (14 atoms): 10 s on 4 vCPUs (Intel Xeon).", "r²SCAN single point, 3 runs (14 atoms): from 12 s (24 k-points) to 31 s (32 k-points, spin-polarised) on 4 vCPUs (Intel Xeon), summing to 71 s.", "r²SCAN single point (14 atoms, 147 k-points): 8 s on 16 vCPUs (Intel Xeon).", "r²SCAN relaxation (14 atoms, 32 k-points, 8 steps): 18 s on 16 vCPUs (Intel Xeon).", "r²SCAN relaxation (14 atoms, 18 k-points, 7 steps): 20 s on 4 vCPUs (Intel Xeon).", "r²SCAN single point with band energies, 2 runs (14 atoms, 32 k-points): 4 s (bands at 59 k-points) and 14 s (bands at 77 k-points) on 16 vCPUs.", "r²SCAN+SOC single point with band energies, 2 runs (14 atoms, 24 k-points): 12 s (bands at 11 k-points) and 20 s (with a search for the band edges over many further k-points) on 16 vCPUs (Intel Xeon).", "Together these used 27 vCPU-minutes."]}}